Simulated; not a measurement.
{"formula": "Ag2BeGeSe4", "space_group": "I-4", "property": "Seebeck coefficient against doping and temperature", "of": {"carriers": "holes"}, "method": {"name": "Boltzmann equation at a constant relaxation time, on HSE06's bands with spin–orbit coupling, as our own script fitted them to its levels and r²SCAN's", "program": "The DFT code and BoltzTraP2 26.3.1"}, "notes": ["BoltzTraP2 interpolated the bands from 382 k-points that symmetry leaves distinct, and misses further points near the edges by about 1 meV.", "Each mass is that of one parabolic band with as many holes and the same conductivity or Seebeck coefficient.", "The values without an axis are for grains of all orientations side by side.", "While one sign of carrier conducts, the coefficient depends on how the relaxation time changes with energy, and not on its length. The second set of values has scattering in proportion to the density of states, which in doped crystals missed measurements by more, nearly always falling short, and sometimes had the wrong sign.", "Doping only moves the Fermi level in the static crystal's bands, which is crude at 10²¹ per cm³. Phonon drag and polarons are left out, and whether the crystal can be so doped or so heated isn't calculated.", "The remaining notes are on the crystal's structure and ground state.", "r²SCAN puts Cu's and Ag's filled d levels too high, so such a compound's gap is typically 0.6 to 1.1 eV too narrow, and can close."], "caution": "Some of these results are doubtful; see the notes after them.", "values": {"net_doping_per_cm3": [1e+18, 1e+19, 1e+20, 1e+21], "seebeck_coefficient_microvolt_per_K": {"300 K": [452, 265, 134, 80], "600 K": [626, 431, 256, 131], "900 K": [719, 522, 331, 165]}, "seebeck_coefficient_with_scattering_by_density_of_states_microvolt_per_K": {"300 K": [358, 170, 36, -7], "600 K": [486, 290, 115, 20], "900 K": [576, 379, 191, 57]}, "seebeck_coefficient_by_axis_microvolt_per_K": {"a": {"300 K": [475, 286, 144, 82], "600 K": [641, 446, 266, 134], "900 K": [728, 531, 338, 168]}, "c": {"300 K": [423, 237, 116, 73], "600 K": [597, 403, 234, 121], "900 K": [699, 502, 313, 155]}}, "conductivity_over_relaxation_time_1e18_per_ohm_m_s": {"300 K": [0.048, 0.47, 3.9, 26], "600 K": [0.034, 0.34, 3.1, 23], "900 K": [0.025, 0.25, 2.4, 20]}, "conductivity_over_relaxation_time_by_axis_1e18_per_ohm_m_s": {"a": {"300 K": [0.04, 0.4, 3.9, 28], "600 K": [0.033, 0.33, 3.2, 25], "900 K": [0.026, 0.26, 2.5, 22]}, "c": {"300 K": [0.064, 0.59, 4.0, 23], "600 K": [0.036, 0.35, 3.0, 20], "900 K": [0.024, 0.23, 2.2, 17]}}, "undoped_seebeck_coefficient_microvolt_per_K": {"900 K": -615}, "undoped_seebeck_coefficient_with_scattering_by_density_of_states_microvolt_per_K": {"900 K": -897}, "undoped_seebeck_coefficient_by_axis_microvolt_per_K": {"a": {"900 K": -610}, "c": {"900 K": -627}}, "undoped_conductivity_over_relaxation_time_1e18_per_ohm_m_s": {"900 K": 0.00019}, "undoped_conductivity_over_relaxation_time_by_axis_1e18_per_ohm_m_s": {"a": {"900 K": 0.0002}, "c": {"900 K": 0.00019}}, "undoped_carriers_of_each_sign_per_cm3": {"900 K": 1300000000000000.0}, "fermi_level_below_the_valence_band_top_eV": {"300 K": [-0.07, 0.0, 0.09, 0.23], "600 K": [-0.22, -0.1, 0.03, 0.2], "900 K": [-0.42, -0.24, -0.05, 0.16]}, "conductivity_mass_in_electron_masses": {"300 K": [0.59, 0.61, 0.72, 1.1], "600 K": [0.83, 0.83, 0.9, 1.2], "900 K": [1.1, 1.1, 1.2, 1.4]}, "seebeck_mass_in_electron_masses": {"300 K": [0.72, 0.77, 1.1, 2.8], "600 K": [1.4, 1.4, 1.7, 2.5], "900 K": [1.9, 1.9, 2.0, 2.3]}, "highest_power_factor_over_relaxation_time_1e10_W_per_m_K2_s": {"300 K": 17, "600 K": 40, "900 K": 54}, "doping_at_that_power_factor_per_cm3": {"300 K": 1e+21, "600 K": 1e+21, "900 K": 1e+21}, "seebeck_coefficient_at_that_power_factor_microvolt_per_K": {"300 K": 80, "600 K": 131, "900 K": 165}, "with_a_coefficient_of_at_least_100_microvolt_per_K": {"highest_power_factor_over_relaxation_time_1e10_W_per_m_K2_s": {"300 K": 11}, "doping_at_that_power_factor_per_cm3": {"300 K": 3e+20}, "seebeck_coefficient_at_that_power_factor_microvolt_per_K": {"300 K": 100}}, "gap_of_these_bands_eV": 1.63}, "structure": {"cell": {"a": 5.937, "c": 10.444}, "sites": [["Ag", "2a", 0, 0, 0], ["Ag", "2c", 0, 0.5, 0.25], ["Be", "2b", 0, 0, 0.5], ["Ge", "2d", 0, 0.5, 0.75], ["Se", "8g", 0.2022, 0.2414, 0.6183]], "relaxed_in": "r²SCAN", "starting_structure": "a calculated one from the Alexandria database"}, "ground_state": {"method": "r²SCAN", "program": "dft", "energy_above_hull_meV_per_atom": 8, "magnetic_order": "none"}, "notes_on_the_results": {"notes": ["The bands are r²SCAN's, corrected by a fit to HSE06's own levels at 36 k-points. Near the edges the fit misses a point that is left out of it by about 2 meV, on average.", "The bands have a gap of 1.63 eV, against a gap of 1.08 eV in r²SCAN with spin–orbit coupling.", "Within 0.3 eV of their top, the valence bands have maxima at Γ (one valley), at a point near k = (0.6, 0.01, 0) (4 valleys, 0.22 eV lower) and at Γ (one valley, 0.24 eV lower). Here k is in the reciprocal axes of the conventional cell. Valleys with a barrier of under 15 meV between them count as one.", "The undoped values hang on the gap, and the coefficient above all on the assumption that electrons and holes have the same relaxation time. At 900 K they hold only for a perfect crystal, since a real one's defects can outnumber so few carriers. At 900 K the coefficient can be tens of μV/K off, since the sums count no state over 18 kT from the Fermi level. At 300 and 600 K the gap is too wide for the sums to give them.", "The highest power factor is sought among the dopings of 10¹⁷ to 10²¹ per cm³ that give the coefficient the carriers' own sign, and leave the Fermi level within 0.5 eV of the gap. At 300, 600 and 900 K it is still rising at one of those limits. At 300 K its coefficient is under 100 μV/K in size, so the carriers' own conduction of heat would leave a poor thermoelectric."], "on_the_method": {"known_error": "In our only tests with gaps over 1 eV in r²SCAN, on three oxides and TiCoSb, whose gaps reach 2.2 eV, it fell short of all 14 measured coefficients, typically by a third."}}, "run_times": {"this_property": ["r²SCAN+SOC single point with band energies, 6 runs (8 atoms, 4×4×4 k-mesh): from 14 s (bands at 23 k-points) to 85 s (bands at 96 k-points) on 16 vCPUs, summing to 3.7 min.", "r²SCAN+SOC single point with band energies (8 atoms, 4×4×4 k-mesh, bands at 6 k-points): 37 s on 4 vCPUs (Intel Xeon Platinum 8259CL).", "Gaussian-process model of a hybrid's correction to the bands, 3 runs: 2 to 3 s each on 4 vCPUs (Intel Xeon), summing to 7 s.", "HSE06+SOC single point with band energies, 2 runs (8 atoms, 3×3×3 k-mesh, light settings): 1.7 min (bands at 12 k-points) and 2.4 min (bands at 18 k-points) on 16 vCPUs.", "BoltzTraP2, band interpolation and Boltzmann transport (8 atoms, 10 bands, 382 irreducible k-points): 13 s on 4 vCPUs (Intel Xeon).", "BoltzTraP2, band interpolation and search for valleys (8 atoms, 10 bands, 382 irreducible k-points): 12 s on 4 vCPUs (Intel Xeon).", "Together these used 2.2 vCPU-hours."]}}